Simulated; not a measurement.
{"property": "binding energies and charge levels of a defect pair", "host": "monoclinic HfO₂", "formula": "HfO2", "space_group": "P2_1/c", "defect": "Mg on a site of Hf next to Sr on a site of Hf", "symbol": "Mg_Hf–Sr_Hf", "method": "The defects' values and the gaps are calculated by DFT, and not measured. The main ones are the hybrid HSE06's, with PBE0's and r²SCAN's beside them where those were obtained. The program is the DFT code, a plane-wave PAW code, at 420 eV, with one mean-value k-point in each supercell. In every functional the cell is held at r²SCAN's lattice, and the host's sites and the distances between them are r²SCAN's. At each charge r²SCAN relaxed many starts in the small cell (sites, bonds made or broken, spins and random moves), and the best of those in the main cell. HSE06 then relaxed the best few at the charges that might be stable, with further starts where a carrier might settle on one atom. PBE0, whose gap is wider, relaxed HSE06's lowest states again. Charged cells have Kumagai and Oba's correction (Phys. Rev. B 89, 195205), by our own code, with the static permittivity. Band edges are the perfect crystal's in the same functional, a hybrid's from a coarse mesh plus r²SCAN's change to a fine one, and they aren't shifted to the measured gap. As a check of the size, r²SCAN's lowest structures were relaxed again in the large cell. There is no spin–orbit coupling, dispersion term or vibrational energy. Each run's spin is collinear and fixed. Open shells with no net spin were tried only on dangling bonds in a covalent crystal, or where some moments had turned over by themselves. Holes on separate anions were mostly tried only with parallel spins, so their net spin is undecided.", "known_error": "Against 60 measured levels of pairs, most of them in Si and none a deep one in an oxide, this method's HSE06 missed by 0.09 eV on average and by at most 0.42, so close levels or spins may be in the wrong order, and 14 of the 60 came out metastable or at or beyond a band's edge. Against 18 measured binding energies HSE06 missed by 0.21 eV on average and by at most 0.74, nearly always binding too strongly. Other functionals' values weren't checked against measurements. Levels in wide-gap oxides and nitrides are probably less sure, since they move with the share of exact exchange. The large cell moved about 95% of r²SCAN's levels and bindings by 0.09 eV or less, though it tends to move a layered host's further. Searching 61 defects again, with three times the random moves, found a lower state in HSE06 for 5 of them, by 0.2 to 0.5 eV, and at 7 of 183 stable charges.", "definitions": "The two parts are nearest neighbours of their kinds of site, and an interstitial lies beside its partner or on an atom beside it. A binding energy is the separate parts' energy less the pair's, so it's positive where they attract. At a fixed charge the parts share it in the cheapest way that their counted states allow, which may leave a hole (h⁺) or an electron (e⁻) to the crystal. At a given Fermi level each has its own stable charge, and electrons come and go at that level. A neutral defect is the lowest of its neutral state and its charged ones with their carriers given to the crystal, at the band's edge or self-trapped. Each charge has the lowest sites, shape and spin that were found for it, so a level may join states on unlike sites. Levels are thermodynamic. Stable charges, structures and unlabelled values are HSE06's. A level at or just beyond an edge is of a localised state, and may lie inside the real gap, above all where HSE06's is too narrow. Another functional's values are for the same charges, from its own valence band, and may lie outside its own gap. They're left out where no such state was obtained in it, or its lowest isn't counted. A state isn't counted if a carrier has over 30% of its weight spread on the far half of the atoms, so shallow, hydrogen-like levels are missing, and such a donor or acceptor shows as charged across the gap. Nor is one in which the host breaks down at an extreme charge, by joining its anions with more holes than the parts bring or by further atoms leaving their sites, though most that have a milder charge's shape do count, as do most pairs with v_O at +2. Such states weren't searched in full. A state's energy is its cell's less the perfect cell's, with its electrons exchanged at the valence band's top and no reservoir for its atoms. Its nearest atoms are in Å from its middle. An atom's moment is the spin in its share of the cell, which can be a neighbour's dangling bond's. A small v is a vacancy.", "notes_with_values_in_HSE06_unless_they_name_another_method": ["Some of these results are doubtful; see the notes after them."], "band_gap_eV": {"HSE06": 5.69, "PBE0": 6.45, "r2SCAN": 4.59}, "binding_energies": {"at_fixed_charge": [{"reaction": "Mg_Hf(+1) + Sr_Hf(0) → Mg_Hf–Sr_Hf(+1)", "binding_eV": {"HSE06": 1.4}}, {"reaction": "Mg_Hf(0) + Sr_Hf(0) → Mg_Hf–Sr_Hf(0)", "binding_eV": {"HSE06": 1.31, "PBE0": 1.32, "r2SCAN": 1.3, "r2SCAN_in_the_large_cell": 1.29}}, {"reaction": "Mg_Hf(0) + Sr_Hf(-2) → Mg_Hf–Sr_Hf(-2)", "binding_eV": {"HSE06": 1.33, "PBE0": 1.33, "r2SCAN": 1.38, "r2SCAN_in_the_large_cell": 1.36}}, {"reaction": "Mg_Hf(-2) + Sr_Hf(-2) → Mg_Hf–Sr_Hf(-4)", "binding_eV": {"HSE06": -0.62, "PBE0": -0.63, "r2SCAN": -0.61, "r2SCAN_in_the_large_cell": -0.62}}], "by_fermi_level_in_HSE06": [{"fermi_level": "the host's own trapped hole's", "reaction": "Mg_Hf(+2) + Sr_Hf(+2) + 3 e⁻ → Mg_Hf–Sr_Hf(+1)", "doubt": "Undecided, since in HSE06 it would move by -0.9 eV with the rearranged states that aren't counted.", "binding_eV": {"HSE06": 0.59}}, {"fermi_level": "mid-gap", "reaction": "Mg_Hf(-2) + Sr_Hf(-2) → Mg_Hf–Sr_Hf(-4)", "binding_eV": {"HSE06": -0.62}}, {"fermi_level": "the conduction band's bottom", "reaction": "Mg_Hf(-2) + Sr_Hf(-2) → Mg_Hf–Sr_Hf(-4)", "binding_eV": {"HSE06": -0.62}}], "between_neutral_defects_in_HSE06": {"binding_eV": {"HSE06": 1.31}, "with_their_carriers_in_the_crystal": []}, "further_apart_in_r2SCAN": {"charge": -4, "about": "Some pairings beyond nearest neighbours, on the nearest pair's kinds of site, each relaxed once at its spin, with no search. A negative energy means that it's bound more strongly.", "pairings": [{"sites_apart_Å": 4.54, "energy_above_the_nearest_pair_eV": {"r2SCAN": -0.1}}]}}, "stable_charges_in_HSE06": [1, 0, -2, -4], "charge_transition_levels": [{"transition": "(+1/0)", "above_valence_band_eV": {"HSE06": 0.69, "r2SCAN": 0.06}, "below_conduction_band_in_HSE06_eV": 5.0}, {"transition": "(0/-2)", "above_valence_band_eV": {"HSE06": 1.2, "PBE0": 1.58, "r2SCAN": 0.37, "r2SCAN_in_the_large_cell": 0.39}, "below_conduction_band_in_HSE06_eV": 4.49}, {"transition": "(-2/-4)", "above_valence_band_eV": {"HSE06": 2.3, "PBE0": 2.68, "r2SCAN": 1.47, "r2SCAN_in_the_large_cell": 1.47}, "below_conduction_band_in_HSE06_eV": 3.39}], "levels_of_metastable_charges_between": [{"transition": "(0/-1)", "above_valence_band_eV": {"HSE06": 1.32, "r2SCAN": 0.41}, "below_conduction_band_in_HSE06_eV": 4.36}, {"transition": "(-1/-2)", "above_valence_band_eV": {"HSE06": 1.08, "r2SCAN": 0.32}, "below_conduction_band_in_HSE06_eV": 4.61}, {"transition": "(-2/-3)", "above_valence_band_eV": {"HSE06": 2.31, "PBE0": 2.69, "r2SCAN": 1.34, "r2SCAN_in_the_large_cell": 1.37}, "below_conduction_band_in_HSE06_eV": 3.38}, {"transition": "(-3/-4)", "above_valence_band_eV": {"HSE06": 2.29, "PBE0": 2.68, "r2SCAN": 1.6, "r2SCAN_in_the_large_cell": 1.58}, "below_conduction_band_in_HSE06_eV": 3.4}], "parts_alone": {"Mg_Hf": {"stable_charges_in_HSE06": [2, 1, 0, -2], "charge_transition_levels": [{"transition": "(+2/+1)", "above_valence_band_eV": {"HSE06": 0.16, "PBE0": 0.54}, "below_conduction_band_in_HSE06_eV": 5.53}, {"transition": "(+1/0)", "above_valence_band_eV": {"HSE06": 0.61, "PBE0": 0.99}, "below_conduction_band_in_HSE06_eV": 5.08}, {"transition": "(0/-2)", "above_valence_band_eV": {"HSE06": 1.32, "PBE0": 1.7, "r2SCAN": 0.48, "r2SCAN_in_the_large_cell": 0.48}, "below_conduction_band_in_HSE06_eV": 4.37}], "levels_of_metastable_charges_between": [{"transition": "(0/-1)", "above_valence_band_eV": {"HSE06": 1.61, "PBE0": 1.99, "r2SCAN": 0.58, "r2SCAN_in_the_large_cell": 0.6}, "below_conduction_band_in_HSE06_eV": 4.08}, {"transition": "(-1/-2)", "above_valence_band_eV": {"HSE06": 1.03, "PBE0": 1.42, "r2SCAN": 0.37, "r2SCAN_in_the_large_cell": 0.36}, "below_conduction_band_in_HSE06_eV": 4.66}]}, "Sr_Hf": {"stable_charges_in_HSE06": [2, 1, 0, -2], "charge_transition_levels": [{"transition": "(+2/+1)", "above_valence_band_eV": {"HSE06": 0.38, "PBE0": 0.76, "r2SCAN": -0.19, "r2SCAN_in_the_large_cell": -0.18}, "below_conduction_band_in_HSE06_eV": 5.3}, {"transition": "(+1/0)", "above_valence_band_eV": {"HSE06": 0.59, "PBE0": 0.97, "r2SCAN": -0.08, "r2SCAN_in_the_large_cell": -0.08}, "below_conduction_band_in_HSE06_eV": 5.1}, {"transition": "(0/-2)", "above_valence_band_eV": {"HSE06": 1.21, "PBE0": 1.59, "r2SCAN": 0.41, "r2SCAN_in_the_large_cell": 0.42}, "below_conduction_band_in_HSE06_eV": 4.48}], "levels_of_metastable_charges_between": [{"transition": "(0/-1)", "above_valence_band_eV": {"HSE06": 1.33, "PBE0": 1.72, "r2SCAN": 0.38, "r2SCAN_in_the_large_cell": 0.38}, "below_conduction_band_in_HSE06_eV": 4.36}, {"transition": "(-1/-2)", "above_valence_band_eV": {"HSE06": 1.08, "PBE0": 1.47, "r2SCAN": 0.44, "r2SCAN_in_the_large_cell": 0.46}, "below_conduction_band_in_HSE06_eV": 4.6}]}}, "states": [{"method": "HSE06", "charge": 1, "stable_for_fermi_levels_eV": [0.0, 0.69], "net_spin_μB": 1, "structure": "One O lies between the sites, with 1 O at 1.45 Å and 3 Hf at 2.11 to 2.82 Å. One Mg lies 0.42 Å from a 7-fold site of Hf, with 6 O at 1.98 to 2.12 Å. One Sr lies on a 7-fold site of Hf, with 7 O at 2.34 to 2.78 Å. A 3-fold site of O is empty, 1.11 Å from the O, 2.43 Å from the Mg and 4.38 Å from the Sr. Of the host's other atoms, these have drawn together: O–O from 2.83 to 1.47 Å. Of the host's other atoms, these have drawn apart: Hf–O from 2.14 to 2.90 Å. Its largest moments, in μB, are 0.56 on O and 0.40 on O.", "energy_eV": {"HSE06": 25986.072}, "of_which_Kumagai_Oba_correction_eV": -0.191, "nearest_atoms": ["O -0.31 0.94 1.89", "Mg -1.31 0.27 -1.23", "Sr 1.79 -2.21 -1.44", "O -0.41 1.60 3.17", "O 0.60 0.19 -0.71", "O -1.65 -1.12 -2.63", "O -2.42 1.51 -0.06", "O -2.02 1.46 -2.78", "Hf 1.64 0.00 1.18", "Hf -1.48 2.65 1.46", "O -2.03 -1.22 0.08", "O 0.39 1.55 -1.24", "O -0.25 -3.26 -1.88", "O 1.14 -1.52 -3.59", "O 2.73 -3.82 -0.01", "O 3.12 -1.07 0.21", "O 3.64 -1.03 -2.61", "O 3.14 -3.86 -2.77", "O 0.44 -1.62 1.60", "O 0.36 3.54 1.76", "O 2.27 1.42 2.51", "O -2.89 1.41 2.54", "Hf -1.86 0.25 4.14", "O -2.08 -3.78 -2.76"], "next_state_found": {"method": "HSE06", "higher_by_eV": {"HSE06": 1.43}, "net_spin_μB": 1, "structure": "One Mg lies 0.35 Å from a 7-fold site of Hf, with 7 O at 1.98 to 2.50 Å. One Sr lies on a 7-fold site of Hf, with 7 O at 2.32 to 2.94 Å. Those two atoms are 3.63 Å apart. Of the host's other atoms, these have drawn together: O–O from 2.79 to 1.32 Å. Its largest moments, in μB, are -0.65 on O, 0.58 on O, 0.43 on O, 0.41 on O, 0.37 on O and -0.30 on O. With opposed moments it may be a broken-symmetry stand-in, in which case the true spin state and the gaps to other spins may differ."}}, {"method": "HSE06", "charge": 0, "stable_for_fermi_levels_eV": [0.69, 1.2], "net_spin_μB": 0, "structure": "One O lies between the sites, with 1 O at 1.45 Å and 3 Hf at 2.12 to 2.79 Å. One Mg lies 0.42 Å from a 7-fold site of Hf, with 6 O at 1.97 to 2.14 Å. One Sr lies on a 7-fold site of Hf, with 7 O at 2.24 to 2.80 Å. A 3-fold site of O is empty, 1.14 Å from the O, 2.42 Å from the Mg and 4.38 Å from the Sr. Of the host's other atoms, these have drawn together: O–O from 2.83 to 1.47 Å. Of the host's other atoms, these have drawn apart: Hf–O from 2.14 to 2.92 Å.", "energy_eV": {"HSE06": 25986.763}, "of_which_Kumagai_Oba_correction_eV": 0, "nearest_atoms": ["O -0.33 0.94 1.91", "Mg -1.33 0.25 -1.23", "Sr 1.85 -2.18 -1.45", "O -0.43 1.62 3.18", "O 0.58 0.20 -0.70", "O -1.68 -1.15 -2.61", "O -2.43 1.50 -0.07", "O -2.03 1.44 -2.78", "O -2.06 -1.23 0.07", "Hf 1.63 0.00 1.18", "Hf -1.49 2.65 1.46", "O 0.36 1.56 -1.22", "O -0.05 -3.29 -1.88", "O 2.73 -3.83 -0.01", "O 1.12 -1.50 -3.60", "O 3.13 -1.06 0.23", "O 3.66 -1.02 -2.64", "O 3.15 -3.86 -2.79", "O 0.43 -1.62 1.59", "O 2.25 1.42 2.51", "O 0.35 3.54 1.75", "O -2.90 1.40 2.54", "Hf -1.87 0.25 4.12"], "next_state_found": {"method": "HSE06", "higher_by_eV": {"HSE06": 0.21}, "net_spin_μB": 0, "structure": "One O lies between the sites, with 2 O at 1.40 to 1.43 Å, 1 Mg at 2.00 Å and 1 Hf at 2.66 Å. One Mg lies 0.80 Å from a 7-fold site of Hf, with 5 O at 1.94 to 2.01 Å. One Sr lies on a 7-fold site of Hf, with 6 O at 2.24 to 2.45 Å. A 3-fold site of O is empty, 1.54 Å from the O, 2.71 Å from the Mg and 1.99 Å from the Sr."}}, {"method": "HSE06", "charge": -1, "stable_for_fermi_levels_eV": null, "net_spin_μB": 1, "structure": "One O lies between the sites, with 1 O at 1.31 Å, 1 Mg at 2.31 Å, 1 Sr at 2.64 Å and 1 Hf at 2.67 Å. One Mg lies 0.32 Å from a 7-fold site of Hf, with 7 O at 2.05 to 2.31 Å. One Sr lies on a 7-fold site of Hf, with 7 O at 2.25 to 2.64 Å. A 3-fold site of O is empty, 1.64 Å from the O, 2.31 Å from the Mg and 1.83 Å from the Sr. Its largest moments, in μB, are 0.56 on O and 0.37 on O.", "energy_eV": {"HSE06": 25988.087}, "of_which_Kumagai_Oba_correction_eV": 0.343}, {"method": "HSE06", "charge": -2, "stable_for_fermi_levels_eV": [1.2, 2.3], "net_spin_μB": 0, "structure": "One O lies between the sites, with 1 O at 1.46 Å, 1 Mg at 2.00 Å, 2 Hf at 2.13 to 2.78 Å and 1 Sr at 2.75 Å. One Mg lies 0.41 Å from a 7-fold site of Hf, with 6 O at 1.96 to 2.37 Å. One Sr lies 0.43 Å from a 7-fold site of Hf, with 7 O at 2.26 to 2.75 Å. A 3-fold site of O is empty, 1.11 Å from the O, 2.38 Å from the Mg and 1.66 Å from the Sr.", "energy_eV": {"HSE06": 25989.164}, "of_which_Kumagai_Oba_correction_eV": 0.864, "nearest_atoms": ["O -0.84 0.05 -0.54", "Mg -0.97 -1.52 0.69", "Sr 1.60 1.13 0.11", "O -2.11 0.00 -1.25", "O 0.86 -2.22 0.72", "O -2.11 -2.80 1.69", "O -0.12 -0.41 2.24", "Hf -0.55 1.07 -2.39", "O -1.68 -2.65 -0.99", "O 0.70 3.10 0.77", "O 2.73 -0.22 1.59", "O -2.64 -0.04 1.49", "O 1.10 2.05 -2.05", "O 3.10 -0.28 -1.21", "O 3.09 2.49 1.75", "O 3.54 2.56 -1.04", "O -1.61 2.57 -1.00", "Hf -3.16 1.44 0.09", "O 0.64 -0.53 -2.87"], "next_state_found": {"method": "HSE06", "higher_by_eV": {"HSE06": 0.26}, "net_spin_μB": 0, "structure": "One O lies between the sites, with 1 O at 1.45 Å, 1 Mg at 2.09 Å, 1 Hf at 2.24 Å and 1 Sr at 2.49 Å. One Mg lies on a 7-fold site of Hf, with 7 O at 2.04 to 2.42 Å. One Sr lies on a 7-fold site of Hf, with 7 O at 2.28 to 2.53 Å. A 3-fold site of O is empty, 1.59 Å from the O, 2.28 Å from the Mg and 1.83 Å from the Sr."}}, {"method": "HSE06", "charge": -3, "stable_for_fermi_levels_eV": null, "net_spin_μB": 1, "structure": "One Mg lies on a 7-fold site of Hf, with 6 O at 1.99 to 2.31 Å. One Sr lies 0.31 Å from a 7-fold site of Hf, with 7 O at 2.27 to 2.57 Å. Those two atoms are 3.77 Å apart. Its largest moments, in μB, are 0.61 on O and 0.37 on O.", "energy_eV": {"HSE06": 25991.473}, "of_which_Kumagai_Oba_correction_eV": 1.611}, {"method": "HSE06", "charge": -4, "stable_for_fermi_levels_eV": [2.3, 5.69], "net_spin_μB": 0, "structure": "One Mg lies on a 7-fold site of Hf, with 7 O at 2.02 to 2.62 Å. One Sr lies on a 7-fold site of Hf, with 7 O at 2.26 to 2.47 Å. Those two atoms are 3.94 Å apart.", "energy_eV": {"HSE06": 25993.759}, "of_which_Kumagai_Oba_correction_eV": 2.549, "nearest_atoms": ["Mg -0.19 1.42 1.35", "Sr 0.19 -1.42 -1.35", "O 1.53 0.39 1.57", "O -1.09 0.22 -0.08", "O 0.89 3.00 0.53", "O 0.51 2.14 3.24", "O -1.85 2.61 2.27", "O 2.21 -0.46 -1.01", "O -1.38 -0.12 2.52", "O 1.38 -3.25 -2.11", "O -0.60 0.09 -2.92", "O 1.01 -2.24 0.75", "O -1.52 -2.75 -0.24", "O -1.04 -2.66 -3.10", "O -1.51 2.70 -0.52"], "next_state_found": {"method": "HSE06", "higher_by_eV": {"HSE06": 0.03}, "net_spin_μB": 0, "structure": "One Mg lies on a 7-fold site of Hf, with 6 O at 1.95 to 2.29 Å. One Sr lies on a 7-fold site of Hf, with 7 O at 2.28 to 2.52 Å. Those two atoms are 3.77 Å apart."}}], "search": {"charges_tried": [-6, -5, -4, -3, -2, -1, 0, 1], "r2SCAN_relaxations_in_the_small_cell": 426, "r2SCAN_relaxations_in_the_main_cell": 44, "HSE06_relaxations": 52}, "host_crystal": {"lattice": "relaxed in r²SCAN", "primitive_cell_Å": ["5.1140 0.0000 -0.0063", "0.0000 5.1815 0.0000", "-0.8642 0.0000 5.2243"], "atoms_Å": ["Hf 0.8923 0.2168 1.5230", "Hf 3.3574 4.9648 3.6950", "Hf 3.7896 2.8075 1.0828", "Hf 0.4602 2.3740 4.1351", "O -0.1845 3.8465 2.7241", "O 4.4343 1.3350 2.4938", "O 4.0022 1.2557 5.1060", "O 0.2476 3.9258 0.1120", "O 1.6318 0.8613 3.4243", "O 2.6180 4.3202 1.7937", "O 2.1859 3.4521 4.4058", "O 2.0639 1.7294 0.8121"], "static_permittivity_in_r2SCAN_xx_yy_zz": [19.8, 18.3, 15.0], "supercells": {"small": {"atoms": 96, "nearest_image_Å": 10.6}, "main": {"atoms": 144, "nearest_image_Å": 12.4, "matrix": [[-1, 2, -1], [1, 2, 1], [2, -1, -1]], "k_point": [0.23, -0.23, -0.208]}, "large": {"atoms": 288, "nearest_image_Å": 15.9}}}, "notes_on_the_results": {"notes_with_values_in_HSE06_unless_they_name_another_method": ["Mg_Hf–Sr_Hf(+1) has more of the host's atoms off their sites than at -4, so its further carriers may be held by the rearranged host as much as by the defect.", "Mg_Hf–Sr_Hf(+1) wasn't searched in full, and its shape wasn't carried to further charges.", "Mg_Hf–Sr_Hf(0) has more of the host's atoms off their sites than at -4, so its further carriers may be held by the rearranged host as much as by the defect.", "Mg_Hf–Sr_Hf(-2) has more of the host's atoms off their sites than at -4, so its further carriers may be held by the rearranged host as much as by the defect.", "Mg_Hf–Sr_Hf(-4) has a charge correction of 2.5 eV, so its energy is less sure.", "Mg_Hf(+2) has more bonds between the host's anions than at -2, so its further holes may be held by the rearranged host as much as by the defect.", "Mg_Hf(+1) has more bonds between the host's anions than at -2, so its further holes may be held by the rearranged host as much as by the defect.", "Mg_Hf(+1) has a state in which atoms of the host have joined or left their sites to take the further holes, which isn't counted. It would lie under the less positive charges for a Fermi level below 0.79 eV. The state that is given lies 0.19 eV above it.", "Mg_Hf(+2) has a state in which atoms of the host have joined or left their sites to take the further holes, which isn't counted. It would lie under the less positive charges for a Fermi level below 0.81 eV. The state that is given lies 0.86 eV above it.", "Sr_Hf(+2) has more bonds between the host's anions than at -2, so its further holes may be held by the rearranged host as much as by the defect.", "Sr_Hf(+1) has more bonds between the host's anions than at -2, so its further holes may be held by the rearranged host as much as by the defect.", "Sr_Hf(0) has more of the host's atoms off their sites than at -2, so its further carriers may be held by the rearranged host as much as by the defect.", "In HSE06 the host traps a hole by itself, 0.10 eV from the band's edge, so a further one that a defect holds no more than 0.05 eV deeper isn't counted."]}, "run_times": ["search of many r²SCAN relaxations, four at a time, in the small cell, 12 runs (96 atoms): 1,734 to 4,415 s each on 16 vCPUs (AMD EPYC, Intel Xeon).", "r²SCAN relaxation, in the main cell, 46 runs: 78 to 896 s each on 8 vCPUs (AMD EPYC, Intel Xeon).", "HSE06 band edges, in the primitive cell (12 atoms): 17 s on 32 vCPUs (AMD EPYC).", "r²SCAN band edges, in the primitive cell, 2 runs (12 atoms): 8 to 42 s each on 32 vCPUs (AMD EPYC).", "HSE06 relaxation, in the main cell, 53 runs: 7 to 40 s each on one H100.", "r²SCAN relaxation, in the large cell: 94 s on 32 vCPUs (AMD EPYC).", "r²SCAN relaxation, in the large cell, 4 runs: 7 to 13 s each on one H100.", "PBE0 relaxation, in the main cell, 5 runs: 6 to 11 s each on one H100.", "PBE0 band edges, in the primitive cell (12 atoms): 15 s on 32 vCPUs (AMD EPYC)."]}